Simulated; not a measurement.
{"formula": "PdGa", "space_group": "P2_13", "property": "sound speeds, the Debye temperature, and rough estimates of the thermal conductivity", "method": {"name": "Christoffel's equation for sound, starting from the crystal as relaxed in revTPSS", "program": "VASP 6.6.1", "run_in": "revTPSS", "by_quantity": ["Debye temperature, longitudinal speed of sound, transverse speed of sound: revTPSS, from the elastic constants"], "in_general": "The elastic constants, from strained cells in the ground state's own method, give the speeds and the Debye temperature. Cahill's model gives the conductivity of a glass, and Slack's formula a rough one for the crystal, with no scattering calculated and the anharmonicity guessed from Poisson's ratio. In our test on 51 measured crystals, with r²SCAN's elastic constants, Slack's was typically off by a factor of 2.6, either way. The ground state's own program gives the stresses. Our own scripts fit the elastic constants to them, and apply the published formulas."}, "structure": {"cell": {"a": 4.877}, "sites": [["Pd", "4a", 0.3565, 0.3565, 0.3565], ["Ga", "4a", 0.6563, 0.6563, 0.6563]], "relaxed_in": "revTPSS", "starting_structure": "a measured one from the Crystallography Open Database"}, "values": {"longitudinal_sound_speed_of_a_polycrystal_in_km/s": 4.95, "shear_sound_speed_of_a_polycrystal_in_km/s": 2.49, "Debye_mean_of_the_sound_speeds_in_km/s": 2.79, "highest_sound_speed_in_any_direction_in_km/s": 5.03, "lowest_sound_speed_in_any_direction_in_km/s": 2.42, "acoustic_impedance_of_a_polycrystal_in_MRayl": 49.9, "Debye_temperature_from_the_elastic_constants_in_K": 341, "least_lattice_thermal_conductivity_at_300_K_by_Cahill's_model_in_W/(m_K)": 0.84, "lattice_thermal_conductivity_at_300_K_by_Slack's_formula_in_W/(m_K)": null}, "notes_on_the_results": {"notes": ["Sound, from the elastic constants by VASP's revTPSS: in a polycrystal 4.95 km/s lengthwise and 2.49 in shear, from a bulk modulus of 163 GPa, a shear modulus of 62.6 GPa and a density of 10.09 g/cm³. Its acoustic impedance is 49.9 MRayl.", "The three waves' speeds in km/s are 5.03, 2.42 and 2.42 along a. Over all directions they range from 2.42 to 5.03.", "Debye temperature: 341 K, from a mean speed of 2.79 km/s, which is over the single crystal's directions and weights the slowest waves most.", "Cahill's model gives 0.84 W/(m K) at 300 K for the conductivity that its lattice would have as a glass, which is roughly the least that it could have.", "In revTPSS it is a metal, whose electrons carry and scatter heat, so Slack's estimate is left out."]}, "run_times": {"this_calculation": ["The learned potential PET-OMat, finite-difference Hessian to precondition DFT's relaxation, 2 runs (8 atoms): 11 to 12 s each on 4 vCPUs (AMD EPYC).", "VASP, revTPSS relaxation in a fixed cell for the elastic constants, 2 runs (8 atoms, 14×14×14 k-mesh, 3 steps): 38 to 57 min each on 32 vCPUs.", "Together these used 51 vCPU-hours."]}}